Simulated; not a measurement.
{"material": "amorphous Zr₈₇Ti₁₃ oxide", "family": "amorphous high-κ oxides", "design": {"base": "Zr", "second": "Ti", "second_percent": 13, "third": null, "third_percent": 0, "fourth": null, "fourth_percent": 0, "nitrogen": 0}, "nominal_atomic_percent": {"O": 66.67, "Ti": 4.33, "Zr": 29.0}, "method": "One cell of this glass, which learned potentials quenched from the melt and DFT then relaxed. One cell's values scatter about the glass's. Springs kept the hot anions from pairing. So fast a quench leaves more disorder than a real glass has, and the composition may really crystallise or unmix. VASP then calculated the cells in r²SCAN+rVV10 at one k-point, without spin. A cell counts as relaxed if no force is over 0.15 eV/Å. A learned potential proposes how the ions follow a strain or a field, and directions in which it slides are pinned. That can leave one cell's modulus a fifth too high. The moduli are Voigt's averages, an upper bound. Neighbours are counted within 1.32 times the cation's usual distance to its three nearest anions, and their means are over the cations. The mean bond length averages each kind of bond's median. The formation energy is from the elements' crystals and molecules, whose runs had their own cutoff and k-meshes, with no correction. The electrons' responses are plain r²SCAN's. The spectrum is of independent electrons on a finer mesh, with the empty bands raised by HSE06's shift. Tauc's line is fitted where α is 30,000 to 200,000 per cm, and no gap is given where it ends well below the cells' lowest transitions. The index is at 633 nm, from ε∞ in a finite field, with that spectrum's dispersion.", "check_against_measurements": {"summary": "Against measurements on dense films and bulk glasses of oxides and oxynitrides, this method's mean error, and its root-mean-square error in a change, were: density 1% low and 5% (45 cases); Young's modulus 18% low and 21% (29 cases); index 1% high and 3% (34 cases); dielectric constant κ 3% low and 37% (76 cases); Tauc gap 13% low and 23% (31 cases, and 1 with no value). Over amorphous materials of all sorts, they were 1% high and 2% for 50 bond lengths, and 1% high and 13% for 53 coordination numbers. No formation energy or thermal conductivity was compared.", "properties": {"density": {"bar": "met", "least_change_taken_as_resolved": "12%"}, "Young's modulus": {"bar": "missed, with an error in a change of 21% (23% among films), against a bar of 11% and 64% for predicting no change", "least_change_taken_as_resolved": "26%"}, "refractive index": {"bar": "missed, with an error in a change of 4.1% among films, against a bar of 3.5% and 19% for predicting no change", "least_change_taken_as_resolved": "7%"}, "dielectric constant κ": {"bar": "missed, with an error in a change of 37% (45% among films), against a bar of 15% and 90% for predicting no change", "least_change_taken_as_resolved": "57%"}, "Tauc gap": {"bar": "missed, with an error in a change of 23%, against a bar of 9% and 39% for predicting no change", "least_change_taken_as_resolved": "26%"}, "mean bond length": {"bar": "missed, with an error in a change of 2.7% among films, against a bar of 2% and 22% for predicting no change", "least_change_taken_as_resolved": "4%"}, "mean coordination number": {"bar": "missed, with an error in a change of 13% (15% among films), against a bar of 10% and 69% for predicting no change", "least_change_taken_as_resolved": "17%"}}}, "known_limit": "In the comparison with measurements, five of nine films with much La or Zr had a calculated κ of 1.6 to 1.8 times the measured one, though two of LaLuO₃ had a third too little. So a rise in κ that comes from adding either may not be real.", "atoms_in_the_cell": {"O": 66, "Ti": 4, "Zr": 29}, "density_g_per_cm3": 5.424, "youngs_modulus_gpa": 163.106, "mean_coordination": 6.606, "mean_bond_length_angstrom": 2.117, "formation_energy_ev_per_atom": -3.623, "static_dielectric_constant": 26.178, "refractive_index": 2.244, "tauc_gap_ev": 4.506, "bulk_modulus_gpa": 155.831, "shear_modulus_gpa": 61.524, "electronic_dielectric_constant": 4.845, "hse06_gap_between_levels_at_gamma_ev": 4.693, "failures": [], "structure_from_the_learned_potential": {"cubic_cell_side_angstrom": 10.6, "positions_angstrom": {"O": [[1.465, 3.375, 9.728], [0.243, 0.728, 10.498], [1.798, 8.094, 5.591], [7.171, 0.753, 10.139], [2.91, 0.505, 10.466], [4.829, 3.632, 3.323], [4.456, 6.005, 1.372], [1.538, 0.058, 4.839], [7.529, 2.189, 4.219], [6.199, 10.317, 4.635], [2.246, 2.664, 7.403], [5.854, 6.131, 3.582], [2.91, 8.534, 8.006], [9.55, 4.276, 3.613], [6.59, 2.619, 1.584], [5.208, 1.137, 8.845], [4.418, 8.454, 5.715], [10.229, 2.272, 8.436], [4.996, 3.201, 5.753], [4.148, 0.798, 5.756], [7.648, 9.427, 6.812], [3.164, 0.408, 8.001], [9.104, 4.576, 7.428], [0.462, 5.676, 8.74], [8.633, 0.946, 1.521], [3.1, 6.04, 8.227], [2.922, 8.402, 0.071], [3.898, 8.415, 2.732], [0.91, 0.028, 7.455], [5.871, 6.341, 8.79], [9.294, 7.144, 2.794], [1.249, 5.412, 6.29], [3.367, 5.372, 4.76], [8.123, 6.87, 7.789], [4.172, 3.418, 0.799], [8.939, 0.02, 8.64], [5.184, 6.123, 6.323], [2.474, 5.761, 10.58], [7.61, 3.1, 9.245], [5.108, 9.958, 0.662], [1.432, 6.547, 3.315], [4.244, 1.051, 2.868], [0.592, 6.967, 0.563], [9.701, 3.236, 0.752], [7.062, 9.03, 2.813], [10.465, 3.108, 5.806], [7.254, 7.678, 5.08], [7.285, 4.622, 5.369], [6.952, 1.791, 6.809], [1.847, 1.166, 2.033], [0.06, 8.196, 8.242], [7.338, 7.977, 0.176], [1.511, 4.308, 2.061], [9.058, 5.589, 10.39], [7.52, 4.819, 2.31], [10.202, 1.684, 3.313], [5.71, 9.176, 8.36], [9.72, 9.67, 3.505], [4.708, 3.62, 8.763], [1.426, 9.103, 2.303], [6.228, 4.681, 0.028], [1.888, 2.91, 4.269], [9.426, 0.634, 5.792], [9.405, 9.332, 0.803], [9.941, 6.289, 5.018], [9.785, 8.578, 5.843]], "Ti": [[0.462, 1.524, 4.854], [9.932, 9.851, 7.302], [5.664, 4.647, 1.921], [5.127, 4.882, 4.937]], "Zr": [[2.599, 7.023, 1.689], [6.372, 7.645, 7.164], [4.346, 5.302, 9.812], [1.714, 7.316, 9.25], [7.224, 9.775, 0.95], [8.095, 5.904, 3.956], [7.644, 5.185, 9.088], [1.538, 1.327, 9.084], [5.847, 2.537, 10.307], [8.343, 3.002, 6.003], [2.917, 2.816, 2.424], [9.971, 6.644, 7.026], [5.515, 8.269, 3.924], [6.968, 0.248, 8.072], [9.151, 7.389, 0.849], [8.155, 9.72, 4.795], [3.252, 10.23, 1.755], [0.639, 3.892, 7.696], [10.574, 0.103, 1.897], [4.063, 9.75, 9.409], [4.19, 2.207, 7.337], [0.509, 4.713, 0.269], [5.486, 1.604, 4.39], [2.778, 9.903, 6.274], [8.483, 2.859, 2.449], [0.357, 8.136, 4.075], [3.121, 6.671, 6.302], [9.074, 1.704, 10.05], [0.845, 4.719, 4.255]]}}, "structure_relaxed_by_dft": {"cubic_cell_side_angstrom": 10.603, "positions_angstrom": {"O": [[1.458, 3.382, 9.716], [0.246, 0.731, 10.503], [1.801, 8.093, 5.585], [7.175, 0.755, 10.147], [2.898, 0.494, 10.47], [4.843, 3.648, 3.312], [4.462, 5.997, 1.363], [1.534, 0.053, 4.836], [7.537, 2.182, 4.221], [6.191, 10.309, 4.654], [2.25, 2.669, 7.389], [5.863, 6.134, 3.584], [2.888, 8.551, 8.015], [9.562, 4.285, 3.596], [6.594, 2.626, 1.589], [5.205, 1.122, 8.851], [4.408, 8.466, 5.722], [10.228, 2.275, 8.429], [4.983, 3.204, 5.743], [4.147, 0.793, 5.759], [7.669, 9.426, 6.823], [3.157, 0.418, 8.003], [9.113, 4.573, 7.423], [0.46, 5.687, 8.743], [8.638, 0.951, 1.52], [3.112, 6.056, 8.237], [2.931, 8.402, 0.077], [3.914, 8.4, 2.724], [0.895, 0.044, 7.445], [5.878, 6.322, 8.776], [9.277, 7.166, 2.803], [1.254, 5.417, 6.294], [3.355, 5.367, 4.759], [8.135, 6.865, 7.791], [4.167, 3.406, 0.788], [8.934, 0.036, 8.635], [5.18, 6.132, 6.309], [2.465, 5.764, 10.582], [7.611, 3.092, 9.24], [5.109, 9.979, 0.663], [1.424, 6.548, 3.322], [4.246, 1.051, 2.877], [0.592, 6.974, 0.576], [9.71, 3.237, 0.751], [7.069, 9.05, 2.825], [10.476, 3.114, 5.797], [7.254, 7.681, 5.085], [7.29, 4.598, 5.359], [6.922, 1.778, 6.798], [1.848, 1.162, 2.038], [0.059, 8.207, 8.246], [7.331, 7.971, 0.186], [1.527, 4.316, 2.063], [9.061, 5.584, 10.398], [7.535, 4.836, 2.294], [10.211, 1.691, 3.316], [5.715, 9.169, 8.372], [9.725, 9.685, 3.508], [4.711, 3.613, 8.759], [1.436, 9.095, 2.307], [6.231, 4.674, 0.026], [1.889, 2.909, 4.26], [9.414, 0.654, 5.79], [9.402, 9.336, 0.801], [9.947, 6.287, 5.022], [9.791, 8.587, 5.842]], "Ti": [[0.462, 1.524, 4.86], [9.93, 9.842, 7.312], [5.686, 4.666, 1.915], [5.124, 4.879, 4.927]], "Zr": [[2.594, 7.022, 1.699], [6.383, 7.64, 7.171], [4.341, 5.293, 9.812], [1.715, 7.326, 9.266], [7.215, 9.774, 0.958], [8.099, 5.905, 3.963], [7.65, 5.177, 9.09], [1.535, 1.33, 9.082], [5.841, 2.528, 10.321], [8.35, 2.983, 6.033], [2.931, 2.814, 2.424], [9.983, 6.642, 7.027], [5.515, 8.276, 3.935], [6.961, 0.237, 8.083], [9.15, 7.39, 0.853], [8.158, 9.731, 4.798], [3.254, 10.226, 1.757], [0.647, 3.894, 7.696], [10.577, 0.107, 1.895], [4.056, 9.753, 9.412], [4.197, 2.205, 7.341], [0.51, 4.718, 0.273], [5.498, 1.593, 4.398], [2.78, 9.904, 6.275], [8.49, 2.862, 2.454], [0.359, 8.147, 4.077], [3.118, 6.667, 6.302], [9.071, 1.71, 10.051], [0.851, 4.722, 4.256]]}}, "run_times": ["melt and quench on the learned potential PET-MAD-S 1.6 (with VASP's single points, to correct its pressure), 6 runs (99 to 102 atoms): 3,525 to 6,888 s each on 4 vCPUs (AMD EPYC, Intel Xeon).", "r²SCAN+rVV10 relaxation in VASP, 6 runs (99 to 102 atoms): 272 to 777 s each on 16 vCPUs (AMD EPYC, Intel Xeon).", "r²SCAN response to a field in VASP, 4 runs (99 to 102 atoms): 1,227 to 2,965 s each on 16 vCPUs (AMD EPYC, Intel Xeon).", "r²SCAN+rVV10 force constants in VASP, 4 runs (99 to 102 atoms): 513 to 1,031 s each on 16 vCPUs (AMD EPYC, Intel Xeon).", "r²SCAN+rVV10 elastic constants in VASP, 6 runs (99 to 102 atoms): 944 to 2,569 s each on 16 vCPUs (AMD EPYC, Intel Xeon).", "HSE06 levels in VASP, 4 runs (99 to 102 atoms): 169 to 305 s each on 16 vCPUs (AMD EPYC, Intel Xeon).", "r²SCAN optical spectrum in VASP, 4 runs (99 to 102 atoms): 554 to 876 s each on 16 vCPUs (AMD EPYC, Intel Xeon)."]}